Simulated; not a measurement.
{"formula": "Cu3Te2S", "space_group": "Cmcm", "property": "band gap", "method": {"name": "HSE06, without phonons or spin–orbit coupling, but for the values that name the coupling", "program": "dft", "known_error": "In our tests HSE06 closed several narrow gaps, of up to 0.3 eV, and an optical one of 0.75 eV. A zero can also be false where the real crystal has a lower symmetry."}, "notes": ["The calculation keeps the crystal's symmetry, so it could miss a gap that needs orbitals or charges to order, or atoms to pair."], "structure": {"cell": {"a": 3.981, "b": 7.196, "c": 17.977}, "sites": [["Cu", "4c", 0, 0.0813, 0.25], ["Cu", "8f", 0, 0.1473, 0.63], ["Te", "8f", 0, 0.4784, 0.5765], ["S", "4c", 0, 0.7553, 0.25]], "relaxed_in": "r²SCAN", "starting_structure": "a calculated one, made by putting other elements into a structure from the Materials Project or the Crystallography Open Database and relaxing it with the learned potential PET-OMat"}, "values": {"band_gap_eV": 0.0, "band_gap_with_spin_orbit_eV": 0.0}, "ground_state": {"method": "r²SCAN", "program": "dft", "energy_above_hull_meV_per_atom": 12, "band_gap_eV": 0.0, "band_gap_with_spin_orbit_eV": 0.0, "magnetic_order": "none"}, "notes_on_the_results": {"notes": ["When HSE06 is made self-consistent with spin–orbit coupling, there is still no gap."]}, "run_times": {"this_property": ["HSE06 single point with band energies (12 atoms, 60 k-points, bands at 7 k-points): 36 s on 16 vCPUs (AMD EPYC).", "HSE06 single point (12 atoms, 60 k-points): 28 s on 16 vCPUs (AMD EPYC).", "r²SCAN+SOC single point with band energies (12 atoms, 120 k-points, with a search for the band edges over many further k-points): 29 s on 16 vCPUs (AMD EPYC).", "HSE06+SOC single point with band energies (12 atoms, 60 k-points, bands at 3 k-points): 2.9 min on 32 vCPUs (AMD EPYC).", "Together these used 2.0 vCPU-hours."]}}